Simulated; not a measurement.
{"formula": "K3LuCl6", "space_group": "R-3", "property": "relaxed structure and formation energy", "method": {"name": "r²SCAN+rVV10", "program": "dft"}, "notes": ["A learned potential took the relaxation's first steps, and DFT finished it. No distortion of lower symmetry was looked for, except any that an order of spins or orbitals brings, so the crystal may be unstable against one.", "The hull is built from a list of measured and predicted phases of these elements, in the same method. Most of those were relaxed by a learned potential and then loosely by DFT, which in a few left the potential's cell as it was.", "A label such as K1 counts that element's sites, in the structure's order.", "The formation energy is relative to bcc K, hcp Lu (ferromagnetic in r²SCAN+rVV10, unlike the real metal; the moments lower that metal by about 25 meV per Lu atom) and Cl₂ molecules.", "The gap of a halide in r²SCAN+rVV10 is typically 25 to 35% too narrow, by our tests."], "values": {"formation_energy_eV_per_atom": -2.457, "energy_above_hull_meV_per_atom": 25, "cohesive_energy_eV_per_atom": 3.98, "band_gap_eV": 5.87, "gap_is_direct": true, "least_direct_gap_eV": 5.87, "density_g_per_cm3": 2.72, "volume_Å3_per_atom": 30.82, "magnetic_order": "none", "dimensions_of_bonding": 3, "is_polar": false, "nearest_neighbours_Å": {"Lu–Cl": 2.58, "K–Cl": 3.04}, "neighbours": {"K1": "6 Cl at 3.04 Å [KCl₆ octahedron, angles 82 to 98°]", "K2": "6 Cl (3 at 3.10 and 3 at 3.30 Å)", "Lu": "6 Cl at 2.58 Å [LuCl₆ octahedron]", "Cl": "1 Lu at 2.58 Å and 3 K (1 at 3.04, 1 at 3.10 and 1 at 3.30 Å)"}, "lowest_mixture_of_other_formulas": [{"formula": "K2LuCl5", "space_group": "Pnma", "share_of_atoms": 0.8, "formation_energy_eV_per_atom": -2.523, "structure_is_by_analogy": true}, {"formula": "KCl", "space_group": "Fm-3m", "share_of_atoms": 0.2, "formation_energy_eV_per_atom": -2.288, "structure_is_from": "the Materials Project"}], "energy_above_that_mixture_meV_per_atom": 19}, "structure": {"cell": {"a": 7.732, "c": 17.858}, "sites": [["K", "3a", 0, 0, 0], ["K", "6c", 0, 0, 0.2733], ["Lu", "3b", 0, 0, 0.5], ["Cl", "18f", 0.0402, 0.2892, 0.584]], "relaxed_in": "r²SCAN+rVV10", "before_relaxation": {"source": "a calculated one from the Alexandria database", "space_group": "R-3", "cell": {"a": 7.835, "c": 18.65}, "sites": [["K", "3a", 0, 0, 0], ["K", "6c", 0, 0, 0.2794], ["Lu", "3b", 0, 0, 0.5], ["Cl", "18f", 0.0369, 0.2851, 0.5817]]}}, "notes_on_the_results": {"notes": ["The crystal lies 25 meV per atom above another structure of this formula, one built by analogy with a form of K₃TmCl₆, in space group P2_1/c. That structure has a formation energy of −2.482 eV per atom and 28.5 Å³ per atom, and is listed with 40 atoms in its primitive cell. On its own mesh of k-points, that structure's gap is 5.8 eV in r²SCAN+rVV10.", "No moments survive from a start with parallel spins.", "The band gap is direct, at Γ."], "on_the_method": {"known_error": "On compounds with a large volume per atom in our tests, it missed measured formation enthalpies by 0.06 eV per atom and volumes by 1.7% on average. Its competing phases and elements may have used any of our builds. Put on one zero, their energies agreed within 0.13 meV per atom in nine of ten, but about one magnetic run in fifty ended in another state."}}, "run_times": {"relaxation_and_ground_state": ["The learned potential PET-MAD, first guess at the structure, which DFT may not use (10 atoms): 9 s on 4 vCPUs (Intel Xeon).", "r²SCAN+rVV10 single point, 2 runs (10 atoms): 15 s (3×3×3 k-mesh, spin-polarised) and 17 s (5×5×5 k-mesh) on 4 vCPUs (Intel Xeon).", "r²SCAN+rVV10 relaxation (10 atoms, 3×3×3 k-mesh, 5 steps): 11 s on 4 vCPUs (Intel Xeon).", "r²SCAN+rVV10 single point with band energies (10 atoms, 3×3×3 k-mesh, bands at 46 k-points): 6 s on 16 vCPUs (AMD EPYC).", "r²SCAN+rVV10 single point with band energies (10 atoms, 3×3×3 k-mesh, bands at 3 k-points): 11 s on 4 vCPUs (Intel Xeon).", "Together these used 5.8 vCPU-minutes."]}}